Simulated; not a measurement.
{"formula": "Sr2InGa2", "space_group": "C2/m", "property": "Bader charges", "method": {"name": "r²SCAN, with Bader's analysis of the density", "program": "our DFT code", "known_error": "In our tests on over 100 crystals, our DFT code's and VASP's mean charges of an element differed by 0.01 e in the median, and by about 0.3 e at most, in perchlorates, where our DFT code's match a calculation with all the electrons."}, "notes": ["Sites are numbered by element in the order of the structure's list, and are given only where an element's atoms differ by 0.05 e or more.", "A Bader charge is not an oxidation state: in a salt it's usually smaller, and in an alloy it also counts how the atoms share the space.", "Our own script averages the atoms' charges, and gives any maximum of the density on a bond between two like atoms of a non-metal or metalloid to those atoms.", "Electrons between the atoms, as in an electride, count as an atom's unless the density has a maximum there."], "values": {"mean_charges_e": {"Sr": 1.31, "In": -0.58, "Ga": -1.02}, "charges_of_unlike_sites_e": {"Ga1": -0.7, "Ga2": -1.34}, "mean_basin_volumes_Å3": {"Sr": 21.9, "In": 31.7, "Ga": 33.1}}, "structure": {"cell": {"a": 11.665, "b": 4.756, "c": 11.616, "beta": 118.5}, "sites": [["Sr", "4i", 0.0058, 0, 0.3262], ["Sr", "4i", 0.1892, 0, 0.1061], ["In", "4i", 0.2793, 0, 0.65], ["Ga", "4i", 0.3682, 0, 0.4504], ["Ga", "4i", 0.4819, 0, 0.1042]], "relaxed_in": "r²SCAN", "starting_structure": "a calculated one from the Alexandria database"}, "ground_state": {"method": "r²SCAN", "program": "our DFT code", "energy_above_hull_meV_per_atom": 54, "magnetic_order": "none"}, "run_times": {"this_property": ["Our DFT code, r²SCAN single point with Bader charges (10 atoms, 450 k-points): 23 s on 16 vCPUs (AMD EPYC)."]}}